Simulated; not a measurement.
{"material": "amorphous SiO₂/largely crystalline HfO₂ with an oxide layer of 50% Gd and 50% Yb", "family": "dipole layers between amorphous silica and largely crystalline hafnia", "design": {"dopant": "Gd", "codopant": "Yb", "share": 50}, "added_cations_1e14_per_cm2": {"Gd": 3.63, "Yb": 3.63}, "method": "Learned potentials made this structure. NEP89 quenched the two films, and PET-MAD relaxed them, and then, with every mass set to 25 u, melted the middle of the stack at 5000 K, held it at 3200 K for 4.5 ps, cooled it to 1400 K in 9 ps and then to 100 K, and relaxed it. r²SCAN in VASP at 420 eV (PAW, Γ point, dipole correction) then relaxed it for up to 12 steps, towards 0.12 eV/Å. Atoms tagged 0 stayed where the potentials put them, and those tagged 2 moved as one body. A threshold shift is the vacuum step of a blank, which is the same stack with a layer of HfO₂, less this stack's. The learned potential is poor for open 4f shells, so it melted Y in place of Gd, and only the DFT relaxation tells the two apart. There Gd is trivalent, with its 4f electrons held in the core, so their levels are left out of the gap. The learned potential is poor for open 4f shells, so it melted Lu in place of Yb, and only the DFT relaxation tells the two apart. There Yb is trivalent, with its 4f electrons held in the core, so their levels are left out of the gap. Our DFT code has no PAW file of Eu, Gd or Yb with 4f in the core, so VASP calculated these cells. The undoped ones are our DFT code's.", "check_against_measurements": "This method missed its check: for six elements, differences between mean shifts were 0.32 V off, where 0.25 was allowed and predicting no change gives 0.44. That supports a large change's direction, and not its size. The other quantities are unchecked. Measured with Gd alone, in other stacks: about −0.35 V from a cap of unknown dose, though +0.11 V without the gate's silicon overlayer (Caraveo-Frescas et al., Applied Physics Letters, 2012). No measured shift was compared for Yb.", "limits": "There is no silicon channel, gate metal or fixed charge, and the layer was put at the interface by hand. The potentials have no explicit long-range electrostatics. PET-MAD's energies favour large dipoles more than r²SCAN's do, so it probably exaggerates differences between layers. The slab's free faces can set its gap. The melt's height is fixed by an assumed volume for each oxide, which the added thickness mostly repeats.", "note": "This is one small glass. Its step scatters from glass to glass by 0.6 to 1.2 V, depending on the layer, so only the mean of many is a prediction. A state's shares are of its weight inside VASP's PAW spheres, and another division would give other shares.", "zero_of_the_shifts": "The blank only adds HfO₂ to HfO₂, which should shift nothing, yet its vacuum step lies 0.26 ± 0.05 V from that of the stack with no layer, for an unknown cause. So the zero of these shifts is unsure by about that much, and those from the blank were mostly more negative than the measured ones.", "threshold_shift_of_all_cells_V": {"mean": -0.424, "standard_error": 0.083, "cells": 128, "mean_from_the_stack_with_no_layer": -0.159}, "r2SCAN": {"vacuum_step_hafnia_less_silica_eV": -0.904, "slab_gap_eV": 4.296, "highest_filled_state_shares": {"O": 0.9, "Si": 0.0, "Hf": 0.06, "Yb": 0.04, "Gd": 0.0}, "lowest_empty_state_shares": {"O": 0.12, "Si": 0.0, "Hf": 0.86, "Yb": 0.01, "Gd": 0.01}, "threshold_shift_V": -0.704, "largest_force_left_eV_per_angstrom": 0.141, "dopants": {"Gd": {"effective_coordination_number": 5.25, "oxygen_bond_angstrom": 2.298, "share_of_its_oxygens_on_Si": 0.68, "share_of_its_oxygens_on_Hf": 0.55}, "Yb": {"effective_coordination_number": 4.96, "oxygen_bond_angstrom": 2.181, "share_of_its_oxygens_on_Si": 0.5, "share_of_its_oxygens_on_Hf": 0.55}}, "Si_O_Si_bridges": 38, "oxygens_on_one_Si": 20, "O_O_bonds": 0}, "structure_from_the_learned_potentials": {"cell_angstrom": [10.5, 10.5, 29.0], "elements": "O O O Si O Si O Si O O O Si Si O Si O Si O O Si O O O Si Si O O O Si Si O Si O Si O Si O Si O Si O O Si O Si O O O O Si O O O O O O O O O O Si O Si O Si O O O O O Si O Hf Hf O Hf O O O O O O Hf O Hf Hf O Hf O Hf O O O O O Hf Hf Hf O O Hf O Hf O O O O Hf Hf O O O Hf O O O Hf O O Hf O O O Hf O O O O O O Hf O Hf O O O Hf O O Hf O O Hf O O O O O O Yb O O Yb Yb O Gd Gd O Gd Yb O Gd O O", "tags": "11101001101000111110100100000011100101010110010010110101001111001000111022211212212212111122111211121212112121212212112221222121211121221212122111111111111111111111", "positions_angstrom": [[2.516, 5.789, 9.95], [3.623, 2.482, 14.137], [4.442, 0.598, 9.865], [3.048, 6.274, 8.496], [7.616, 6.864, 11.432], [3.704, 4.766, 6.031], [3.866, 1.414, 7.541], [3.01, 1.012, 10.51], [3.72, 10.226, 14.281], [5.513, 8.206, 5.416], [6.41, 4.568, 12.153], [8.765, 9.824, 6.349], [5.03, 0.634, 8.358], [2.208, 0.648, 5.592], [4.21, 1.066, 13.523], [3.212, 0.968, 12.137], [5.642, 7.233, 9.032], [7.715, 9.388, 11.873], [8.404, 1.543, 9.947], [8.962, 6.721, 6.54], [1.014, 5.122, 12.027], [8.94, 5.704, 7.82], [10.147, 10.12, 5.504], [2.056, 6.212, 11.447], [7.987, 1.631, 8.336], [7.657, 6.452, 5.57], [0.04, 3.918, 8.977], [5.44, 9.821, 7.467], [5.764, 9.775, 5.86], [8.961, 4.293, 8.616], [2.334, 2.477, 10.116], [6.645, 8.257, 11.477], [0.336, 1.362, 8.917], [3.611, 1.467, 5.941], [2.461, 5.691, 5.428], [3.337, 6.442, 16.245], [8.666, 0.412, 7.539], [0.218, 8.092, 14.587], [1.766, 6.825, 7.675], [0.686, 10.264, 9.094], [6.324, 6.992, 7.614], [8.107, 4.552, 9.999], [0.339, 5.017, 13.53], [6.371, 1.542, 8.408], [6.106, 6.777, 6.008], [9.922, 0.298, 12.095], [8.414, 3.063, 7.686], [5.112, 5.533, 5.605], [1.984, 10.329, 10.121], [1.471, 6.856, 6.066], [6.238, 8.45, 9.895], [10.09, 9.323, 9.723], [4.819, 0.511, 5.264], [9.263, 4.962, 13.39], [8.879, 8.308, 6.945], [3.232, 5.002, 15.439], [3.632, 4.993, 7.652], [3.628, 3.132, 5.618], [3.365, 6.164, 12.445], [10.478, 2.568, 11.257], [9.143, 1.593, 11.388], [5.363, 8.266, 12.425], [1.202, 9.896, 6.011], [1.726, 8.403, 5.531], [7.018, 5.398, 10.902], [1.096, 9.805, 7.615], [4.09, 7.516, 8.695], [7.354, 10.024, 5.532], [5.794, 5.858, 9.907], [0.962, 3.577, 14.14], [0.72, 2.669, 9.787], [10.402, 6.494, 5.798], [4.182, 9.426, 23.302], [9.439, 9.422, 23.314], [5.328, 0.674, 23.736], [3.016, 9.549, 19.573], [7.297, 0.297, 16.254], [0.402, 2.422, 21.917], [9.417, 4.131, 19.325], [5.654, 5.925, 21.916], [5.325, 4.176, 23.731], [4.314, 0.656, 19.449], [4.178, 5.923, 23.301], [8.184, 2.422, 21.731], [2.5, 9.733, 15.974], [1.52, 0.674, 22.199], [3.397, 2.686, 17.613], [9.177, 0.486, 16.724], [2.132, 4.142, 19.967], [5.706, 7.179, 18.428], [0.405, 9.423, 21.918], [8.18, 5.925, 21.73], [1.767, 0.778, 20.018], [9.466, 7.671, 19.802], [7.009, 4.326, 20.184], [1.514, 7.672, 22.195], [2.436, 3.067, 15.902], [2.966, 2.286, 19.538], [7.256, 5.924, 18.006], [2.888, 0.678, 23.674], [9.679, 4.182, 17.321], [0.082, 7.668, 23.729], [2.953, 5.977, 19.535], [5.324, 7.674, 23.732], [2.361, 6.489, 17.582], [7.178, 0.522, 19.92], [8.143, 0.674, 23.692], [5.775, 0.447, 17.849], [4.179, 2.423, 23.303], [0.972, 3.762, 16.888], [2.927, 5.92, 21.712], [9.947, 6.154, 17.804], [1.516, 4.172, 22.196], [2.933, 9.434, 21.714], [4.685, 5.38, 18.92], [5.66, 9.426, 21.922], [8.06, 9.188, 19.617], [9.26, 2.068, 17.8], [2.885, 4.175, 23.67], [9.436, 2.419, 23.313], [0.4, 5.92, 21.913], [3.057, 7.759, 15.312], [8.139, 7.674, 23.687], [6.77, 4.174, 22.213], [0.081, 4.17, 23.731], [4.198, 10.217, 16.926], [2.932, 2.421, 21.713], [6.939, 7.51, 20.132], [2.885, 7.676, 23.664], [6.561, 9.069, 18.197], [0.338, 7.886, 18.239], [8.182, 3.967, 16.051], [9.434, 5.92, 23.312], [9.477, 9.575, 18.184], [8.138, 4.173, 23.687], [8.188, 9.431, 21.731], [8.438, 5.848, 19.647], [0.086, 0.671, 23.734], [1.64, 7.692, 19.97], [6.774, 0.675, 22.216], [4.924, 6.591, 16.637], [5.659, 2.424, 21.923], [6.769, 7.675, 22.214], [4.155, 7.9, 19.493], [5.785, 1.116, 13.371], [9.551, 0.888, 14.815], [0.352, 8.506, 16.165], [1.466, 7.715, 11.633], [6.312, 2.378, 17.994], [0.725, 1.306, 13.672], [9.331, 8.475, 13.862], [1.698, 1.105, 15.629], [7.911, 2.546, 19.534], [9.836, 8.667, 11.661], [5.866, 4.279, 14.847], [6.056, 4.323, 16.99], [7.714, 0.077, 13.734], [8.218, 2.054, 12.629], [3.27, 8.333, 13.075], [7.709, 3.777, 13.903], [1.889, 9.376, 17.94], [4.439, 4.482, 13.386], [0.667, 6.496, 14.306], [1.306, 9.252, 13.988]]}, "structure_after_r2SCAN": {"cell_angstrom": [10.5, 10.5, 29.0], "elements": "O O O Si O Si O Si O O O Si Si O Si O Si O O Si O O O Si Si O O O Si Si O Si O Si O Si O Si O Si O O Si O Si O O O O Si O O O O O O O O O O Si O Si O Si O O O O O Si O Hf Hf O Hf O O O O O O Hf O Hf Hf O Hf O Hf O O O O O Hf Hf Hf O O Hf O Hf O O O O Hf Hf O O O Hf O O O Hf O O Hf O O O Hf O O O O O O Hf O Hf O O O Hf O O Hf O O Hf O O O O O O Yb O O Yb Yb O Gd Gd O Gd Yb O Gd O O", "tags": "11101001101000111110100100000011100101010110010010110101001111001000111022211212212212111122111211121212112121212212112221222121211121221212122111111111111111111111", "positions_angstrom": [[2.518, 5.756, 9.934], [3.434, 2.506, 13.898], [4.437, 0.57, 9.856], [3.048, 6.274, 8.496], [7.661, 6.97, 11.357], [3.704, 4.766, 6.031], [3.866, 1.414, 7.541], [2.993, 0.923, 10.498], [3.809, 10.317, 14.389], [5.513, 8.206, 5.416], [6.467, 4.657, 12.123], [8.765, 9.824, 6.349], [5.03, 0.634, 8.358], [2.208, 0.648, 5.592], [4.174, 1.099, 13.476], [3.213, 0.697, 12.115], [5.642, 7.257, 9.022], [7.763, 9.508, 11.71], [8.418, 1.569, 9.927], [8.962, 6.721, 6.54], [1.267, 5.014, 12.131], [8.94, 5.704, 7.82], [10.147, 10.12, 5.504], [2.114, 6.215, 11.441], [7.987, 1.631, 8.336], [7.657, 6.452, 5.57], [0.04, 3.918, 8.977], [5.44, 9.821, 7.467], [5.764, 9.775, 5.86], [8.961, 4.293, 8.616], [2.335, 2.412, 10.182], [6.685, 8.363, 11.41], [0.355, 1.363, 8.936], [3.611, 1.467, 5.941], [2.461, 5.691, 5.428], [3.309, 6.498, 15.996], [8.666, 0.412, 7.539], [0.224, 8.143, 14.425], [1.766, 6.825, 7.675], [0.66, 10.254, 9.077], [6.324, 6.992, 7.614], [8.14, 4.592, 10.0], [0.329, 5.036, 13.5], [6.371, 1.542, 8.408], [6.106, 6.777, 6.008], [9.998, 0.292, 11.961], [8.414, 3.063, 7.686], [5.112, 5.533, 5.605], [1.975, 10.25, 10.081], [1.471, 6.856, 6.066], [6.199, 8.51, 9.854], [10.04, 9.305, 9.636], [4.819, 0.511, 5.264], [9.281, 4.999, 13.139], [8.879, 8.308, 6.945], [3.18, 5.027, 15.252], [3.632, 4.993, 7.652], [3.628, 3.132, 5.618], [3.492, 6.347, 12.324], [10.468, 2.615, 11.263], [9.164, 1.586, 11.36], [5.491, 8.452, 12.462], [1.202, 9.896, 6.011], [1.726, 8.403, 5.531], [7.078, 5.475, 10.88], [1.096, 9.805, 7.615], [4.09, 7.516, 8.695], [7.354, 10.024, 5.532], [5.828, 5.901, 9.905], [0.791, 3.656, 14.327], [0.726, 2.676, 9.804], [10.402, 6.494, 5.798], [4.239, 9.432, 22.979], [9.496, 9.427, 22.992], [5.386, 0.679, 23.413], [3.125, 9.622, 19.194], [7.271, 0.32, 16.082], [0.46, 2.427, 21.595], [9.446, 4.161, 19.039], [5.711, 5.931, 21.594], [5.382, 4.182, 23.409], [4.377, 0.789, 19.308], [4.235, 5.929, 22.979], [8.242, 2.427, 21.408], [2.433, 9.721, 15.904], [1.577, 0.679, 21.877], [3.683, 2.668, 17.318], [9.16, 0.476, 16.547], [2.171, 4.173, 19.713], [5.68, 7.245, 18.116], [0.462, 9.429, 21.596], [8.237, 5.931, 21.408], [1.827, 0.81, 19.701], [9.458, 7.644, 19.525], [7.034, 4.32, 19.838], [1.572, 7.678, 21.873], [2.453, 3.078, 15.799], [2.97, 2.344, 19.235], [7.235, 6.026, 17.71], [2.946, 0.684, 23.352], [9.848, 4.149, 17.092], [0.139, 7.674, 23.407], [2.975, 6.015, 19.265], [5.381, 7.68, 23.41], [2.34, 6.561, 17.33], [7.174, 0.51, 19.593], [8.2, 0.68, 23.37], [5.787, 0.48, 17.776], [4.236, 2.429, 22.981], [1.195, 3.567, 17.129], [2.985, 5.926, 21.39], [9.994, 6.127, 17.509], [1.573, 4.177, 21.874], [2.991, 9.44, 21.392], [4.68, 5.406, 18.582], [5.717, 9.432, 21.6], [8.068, 9.158, 19.337], [9.347, 2.065, 17.57], [2.942, 4.18, 23.348], [9.494, 2.425, 22.991], [0.457, 5.926, 21.591], [2.998, 7.818, 15.071], [8.196, 7.68, 23.365], [6.827, 4.18, 21.89], [0.139, 4.176, 23.409], [4.055, 9.983, 17.167], [2.989, 2.427, 21.391], [6.944, 7.509, 19.831], [2.943, 7.681, 23.342], [6.571, 9.091, 17.935], [0.346, 7.863, 18.033], [8.283, 3.974, 15.888], [9.491, 5.925, 22.99], [9.455, 9.546, 17.934], [8.196, 4.178, 23.364], [8.246, 9.437, 21.409], [8.418, 5.852, 19.316], [0.143, 0.676, 23.412], [1.641, 7.638, 19.697], [6.831, 0.68, 21.894], [4.895, 6.688, 16.34], [5.716, 2.429, 21.601], [6.826, 7.68, 21.891], [4.151, 7.878, 19.269], [5.73, 1.272, 13.266], [9.536, 0.822, 14.66], [0.417, 8.559, 15.984], [1.384, 7.656, 11.572], [6.423, 2.34, 17.785], [0.736, 1.21, 13.591], [9.316, 8.498, 13.738], [1.704, 1.105, 15.552], [8.009, 2.54, 19.249], [9.792, 8.639, 11.558], [5.842, 4.18, 14.726], [6.023, 4.29, 16.888], [7.592, 0.067, 13.671], [8.232, 2.031, 12.594], [3.306, 8.528, 12.895], [7.744, 3.803, 13.806], [1.737, 9.428, 17.801], [4.436, 4.499, 13.239], [0.628, 6.536, 14.217], [1.281, 9.36, 13.826]]}, "run_times": ["melt and quench of 2 cells with the learned potential PET-MAD, 64 runs (164 atoms): 2,868 to 4,470 s each on 4 vCPUs (AMD EPYC, Intel Xeon).", "r²SCAN relaxation in VASP, 128 runs (164 atoms): 917 to 5,126 s each on 16 vCPUs (AMD EPYC, Intel Xeon).", "HSE06 single point in VASP, 4 runs (164 atoms): 1,371 to 2,022 s each on 16 vCPUs (AMD EPYC, Intel Xeon)."]}